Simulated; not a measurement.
{"formula": "Hf3ZrV8", "space_group": "P3m1", "property": "a calculation that gave no result", "of": {"calculation": "magnetocrystalline anisotropy", "settings": {"functional": "r2SCAN", "self-consistent": false}}, "method": {"name": "magnetocrystalline anisotropy, for the crystal as relaxed in r²SCAN", "program": "dft"}, "notes": ["The remaining notes are on the crystal's structure and ground state.", "r²SCAN can give a metal moments that are too large, or that the real one lacks, and can choose the wrong order."], "structure": {"cell": {"a": 5.183, "c": 8.622}, "sites": [["Hf", "1a", 0, 0, 0], ["Hf", "1a", 0, 0, 0.3702], ["Hf", "1b", "1/3", "2/3", 0.4984], ["Zr", "1b", "1/3", "2/3", 0.8698], ["V", "1c", "2/3", "1/3", 0.4341], ["V", "1c", "2/3", "1/3", 0.9349], ["V", "3d", 0.4986, 0.5014, 0.1864], ["V", "3d", 0.8349, 0.1651, 0.683]], "relaxed_in": "r²SCAN", "starting_structure": "a calculated one from the Alexandria database"}, "ground_state": {"method": "r²SCAN", "program": "dft", "energy_above_hull_meV_per_atom": 34, "magnetic_order": "ferrimagnetic"}, "notes_on_the_results": {"notes": ["The anisotropy is not settled, since the spins' response to spin–orbit coupling comes out unstable. An unstable response may be the method's fault, or the calculated collinear order may be no minimum."]}, "run_times": {"this_calculation": ["r²SCAN single point with force-theorem magnetic anisotropy, stopped by an error, 3 runs (12 atoms, 243 k-points, spin-polarised): 69 s to 3.1 min each on 16 vCPUs (AMD EPYC), summing to 6.1 min."]}}